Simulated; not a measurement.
{"formula": "PdSe", "space_group": "P4_2/m", "property": "Seebeck coefficient against doping and temperature", "of": {"carriers": "electrons"}, "method": {"name": "Boltzmann equation at a constant relaxation time, on HSE06's bands with spin–orbit coupling, as our own script fitted them to its levels and r²SCAN's", "program": "The DFT code and BoltzTraP2 26.3.1", "known_error": "In our tests on five undoped semimetals at 300 K, it had the wrong sign in two, and missed the measured coefficients by 8 to 79 μV/K, while it gave another, Fe₂VAl, a false gap of about 1 eV. In later tests with the DFT code on ScAs and WSi₂, whose bands overlap by over 1 eV, it had the right signs, and missed their small coefficients by up to 7 μV/K. Our only test on a doped crystal whose bands overlap by over 0.1 eV in r²SCAN was Cu₃SbSe₄, which is really a semiconductor, and there it missed measured coefficients by up to 370 μV/K."}, "notes": ["BoltzTraP2 interpolated the bands from 147 k-points that symmetry leaves distinct, and misses further points near the edges by about 3 meV.", "The undoped values hang on the gap, and the coefficient above all on the assumption that electrons and holes have the same relaxation time. At 300 K they hold only for a perfect crystal, since a real one's defects can outnumber so few carriers.", "Each mass is that of one parabolic band with as many electrons and the same conductivity or Seebeck coefficient. Those are of the electrons alone, and count the undoped crystal's own among them.", "The values without an axis are for grains of all orientations side by side.", "While one sign of carrier conducts, the coefficient depends on how the relaxation time changes with energy, and not on its length. The second set of values has scattering in proportion to the density of states, which in doped crystals missed measurements by more, nearly always falling short, and sometimes had the wrong sign.", "Doping only moves the Fermi level in the static crystal's bands, which is crude at 10²¹ per cm³. Phonon drag and polarons are left out, and whether the crystal can be so doped or so heated isn't calculated."], "caution": "Some of these results are doubtful; see the notes after them.", "values": {"net_doping_per_cm3": [1e+18, 1e+19, 1e+20, 1e+21], "seebeck_coefficient_microvolt_per_K": {"300 K": [-369, -184, -50, null], "600 K": [-160, -226, -97, null], "900 K": [-114, -145, -135, null]}, "seebeck_coefficient_with_scattering_by_density_of_states_microvolt_per_K": {"300 K": [-326, -147, -25, null], "600 K": [-274, -207, -56, null], "900 K": [-198, -184, -84, null]}, "seebeck_coefficient_by_axis_microvolt_per_K": {"a": {"300 K": [-370, -185, -50, null], "600 K": [-178, -230, -97, null], "900 K": [-132, -157, -134, null]}, "c": {"300 K": [-365, -179, -48, null], "600 K": [-102, -209, -96, null], "900 K": [-57, -102, -137, null]}}, "conductivity_over_relaxation_time_1e18_per_ohm_m_s": {"300 K": [0.076, 0.76, 7.1, null], "600 K": [0.4, 0.85, 6.9, null], "900 K": [1.7, 1.9, 6.7, null]}, "conductivity_over_relaxation_time_by_axis_1e18_per_ohm_m_s": {"a": {"300 K": [0.088, 0.88, 8.5, null], "600 K": [0.45, 0.99, 8.2, null], "900 K": [1.9, 2.2, 7.9, null]}, "c": {"300 K": [0.052, 0.52, 4.4, null], "600 K": [0.28, 0.56, 4.3, null], "900 K": [1.2, 1.3, 4.2, null]}}, "undoped_seebeck_coefficient_microvolt_per_K": {"300 K": -227, "600 K": -131, "900 K": -110}, "undoped_seebeck_coefficient_with_scattering_by_density_of_states_microvolt_per_K": {"300 K": -508, "600 K": -281, "900 K": -200}, "undoped_seebeck_coefficient_by_axis_microvolt_per_K": {"a": {"300 K": -237, "600 K": -152, "900 K": -128}, "c": {"300 K": -195, "600 K": -65, "900 K": -51}}, "undoped_conductivity_over_relaxation_time_1e18_per_ohm_m_s": {"300 K": 0.0078, "600 K": 0.37, "900 K": 1.6}, "undoped_conductivity_over_relaxation_time_by_axis_1e18_per_ohm_m_s": {"a": {"300 K": 0.0089, "600 K": 0.42, "900 K": 1.9}, "c": {"300 K": 0.0054, "600 K": 0.26, "900 K": 1.2}}, "undoped_carriers_of_each_sign_per_cm3": {"300 K": 7.6e+16, "600 K": 3.8e+18, "900 K": 1.9e+19}, "fermi_level_above_the_conduction_band_bottom_eV": {"300 K": [-0.04, 0.03, 0.2, null], "600 K": [-0.07, -0.01, 0.19, null], "900 K": [-0.02, 0.0, 0.16, null]}, "conductivity_mass_in_electron_masses": {"300 K": [0.37, 0.37, 0.4, null], "600 K": [0.38, 0.38, 0.41, null], "900 K": [0.4, 0.4, 0.43, null]}, "seebeck_mass_in_electron_masses": {"300 K": [0.39, 0.39, 0.36, null], "600 K": [0.38, 0.38, 0.37, null], "900 K": [0.38, 0.38, 0.4, null]}, "highest_power_factor_over_relaxation_time_1e10_W_per_m_K2_s": {"300 K": 2.7, "600 K": 7.0, "900 K": 18}, "doping_at_that_power_factor_per_cm3": {"300 K": 2e+19, "600 K": 5e+20, "900 K": 6e+20}, "seebeck_coefficient_at_that_power_factor_microvolt_per_K": {"300 K": -139, "600 K": -51, "900 K": -80}, "with_a_coefficient_of_at_least_100_microvolt_per_K": {"highest_power_factor_over_relaxation_time_1e10_W_per_m_K2_s": {"600 K": 6.9, "900 K": 13}, "doping_at_that_power_factor_per_cm3": {"600 K": 5e+19, "900 K": 2e+20}, "seebeck_coefficient_at_that_power_factor_microvolt_per_K": {"600 K": -138, "900 K": -101}}, "gap_of_these_bands_eV": 0.29}, "structure": {"cell": {"a": 6.789, "c": 6.96}, "sites": [["Pd", "2c", 0, 0.5, 0], ["Pd", "2e", 0, 0, 0.25], ["Pd", "4j", 0.4683, 0.2599, 0], ["Se", "8k", 0.1935, 0.3077, 0.229]], "relaxed_in": "r²SCAN", "starting_structure": "a calculated one from the Materials Project"}, "ground_state": {"method": "r²SCAN", "program": "dft", "energy_above_hull_meV_per_atom": 0, "magnetic_order": "none"}, "notes_on_the_results": {"notes": ["The bands are r²SCAN's, corrected by a fit to HSE06's own levels at 48 k-points. Near the edges the fit misses a point that is left out of it by about 16 meV, on average.", "The bands have a gap of 0.29 eV, against an overlap of 0.16 eV in r²SCAN with spin–orbit coupling.", "Within 0.3 eV of their bottom, the conduction bands have minima at Γ (one valley). Near the valence band's top the fit misses one of HSE06's own levels by 37 meV.", "If the real crystal has a gap, even HSE06 may leave it too narrow or closed, since the structure was relaxed without one, which can move the bonds that set it.", "The undoped crystal's own electrons and holes change the coefficient by 10 μV/K or more up to 10¹⁹ per cm³ at 600 K and up to 10¹⁹ at 900 K, and the second set's often at heavier doping and lower temperature too. Those values hang on the gap, and on giving electrons and holes the same relaxation time.", "A null Seebeck coefficient at one doping is where the Fermi level would lie over 0.5 eV beyond the gap, which wasn't calculated.", "The highest power factor is sought among the dopings of 10¹⁷ to 10²¹ per cm³ that give the coefficient the carriers' own sign, and leave the Fermi level within 0.5 eV of the gap. At 600 and 900 K it is still rising at one of those limits. At 600 and 900 K its coefficient is under 100 μV/K in size, so the carriers' own conduction of heat would leave a poor thermoelectric.", "The remaining notes are on the crystal's structure and ground state.", "The ground state's bands, in r²SCAN, touch or overlap only slightly, and that functional can close a real gap."]}, "run_times": {"this_property": ["r²SCAN+SOC single point with band energies, 10 runs (16 atoms, 144 k-points): from 32 s (bands at 6 k-points) to 70 s (bands at 54 k-points) on 16 vCPUs (AMD EPYC), summing to 8.8 min.", "Gaussian-process model of a hybrid's correction to the bands, 4 runs: 2 to 3 s each on 4 vCPUs (AMD EPYC), summing to 9 s.", "HSE06+SOC single point with band energies, 7 runs (16 atoms, 3×3×3 k-mesh, bands at 6 k-points, light settings): 3.0 to 5.7 min each on 16 vCPUs, summing to 30 min.", "BoltzTraP2, band interpolation and Boltzmann transport (16 atoms, 14 bands, 147 irreducible k-points): 6 s on 4 vCPUs (AMD EPYC).", "BoltzTraP2, band interpolation and search for valleys (16 atoms, 14 bands, 147 irreducible k-points): 3 s on 4 vCPUs (AMD EPYC).", "Together these used 10 vCPU-hours."]}}